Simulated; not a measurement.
{"material": "amorphous In₄₁Sn₃₆Al₂₃ oxide", "nominal_atomic_percent": {"Al": 8.58, "In": 15.3, "O": 62.69, "Sn": 13.43}, "how_its_cells_were_made": "The learned potential PET-MAD-S 1.6 cooled 6 melts of about 100 atoms (starting temperature 3600 to 3800 K) at 79 to 84 K/ps, with its pressure corrected to DFT's, to 45% of their starting temperature, and then to 300 K in a few ps. VASP, in r²SCAN+rVV10 without spin, then relaxed each glass's atoms and volume at 0 K. Springs kept the hot anions from pairing. So fast a quench leaves more disorder than a real glass has, and the composition may really crystallise or unmix.", "cell": "Number 4 of 6. One cell's values scatter about the glass's.", "atoms_in_the_cell": {"Al": 9, "In": 15, "O": 64, "Sn": 14}, "structure": {"method": "A learned potential's quench, last relaxed in r²SCAN+rVV10 by our DFT code.", "cubic_cell_side_angstrom": 10.902, "positions_angstrom": {"Al": [[1.67, 1.1, 8.15], [2.31, 5.2, 10.88], [0.25, 8.95, 4.21], [8.94, 3.43, 1.45], [2.05, 0.57, 3.7], [4.26, 1.94, 1.29], [9.99, 1.18, 3.23], [0.16, 2.73, 5.64], [5.74, 4.5, 6.84]], "In": [[1.92, 8.24, 7.22], [4.13, 5.57, 3.12], [10.31, 6.43, 1.92], [7.34, 10.16, 8.26], [8.97, 8.0, 6.15], [7.7, 5.52, 8.7], [4.77, 1.34, 9.25], [1.65, 0.38, 0.76], [10.79, 9.68, 9.45], [3.51, 8.86, 4.16], [0.17, 3.09, 10.12], [6.54, 2.14, 3.24], [7.82, 2.41, 6.28], [8.04, 2.52, 9.45], [7.95, 0.31, 0.73]], "O": [[3.69, 0.75, 4.38], [1.24, 2.12, 4.31], [1.29, 6.47, 0.73], [8.34, 0.97, 2.61], [4.97, 3.31, 2.37], [6.78, 3.58, 8.04], [3.82, 0.42, 0.07], [9.13, 6.22, 7.22], [0.75, 0.85, 9.77], [8.02, 3.72, 3.04], [9.75, 1.38, 5.0], [6.31, 1.49, 5.17], [1.66, 9.92, 4.62], [2.98, 9.92, 2.22], [8.99, 9.72, 10.5], [4.01, 8.27, 0.25], [0.35, 8.15, 2.65], [1.34, 6.1, 7.29], [4.47, 9.49, 5.86], [5.58, 0.84, 1.85], [4.67, 2.88, 10.68], [2.29, 4.81, 3.67], [6.72, 9.48, 0.85], [3.37, 0.87, 7.67], [0.41, 1.65, 7.01], [8.3, 7.46, 1.78], [5.38, 6.83, 4.68], [6.06, 5.79, 2.31], [6.25, 5.97, 10.33], [7.04, 8.76, 6.56], [8.64, 1.1, 7.66], [4.1, 4.02, 6.83], [2.84, 7.24, 5.56], [9.5, 3.68, 5.86], [0.46, 0.23, 2.63], [10.55, 5.36, 3.87], [1.63, 3.67, 0.72], [6.49, 8.38, 9.31], [3.06, 7.33, 2.88], [9.4, 2.06, 0.15], [3.81, 5.32, 0.99], [6.89, 0.8, 9.9], [0.2, 7.63, 5.46], [5.47, 8.96, 3.07], [9.72, 9.68, 4.99], [9.43, 4.11, 8.95], [1.01, 4.94, 9.53], [3.97, 8.05, 8.01], [9.82, 4.8, 0.88], [10.37, 2.77, 2.49], [1.3, 4.04, 6.08], [2.03, 2.77, 8.81], [5.88, 0.6, 7.6], [1.05, 10.22, 7.58], [9.0, 6.79, 9.85], [6.87, 4.26, 5.48], [1.21, 9.4, 0.14], [5.93, 6.12, 7.54], [0.59, 7.86, 8.84], [7.35, 3.48, 0.45], [9.34, 9.5, 7.74], [3.4, 5.59, 9.39], [2.63, 1.71, 2.13], [8.21, 6.85, 4.45]], "Sn": [[6.74, 7.43, 3.18], [5.32, 7.77, 6.47], [7.83, 8.07, 10.82], [4.63, 0.58, 6.05], [4.73, 7.14, 9.61], [10.58, 6.11, 8.66], [1.25, 5.88, 5.17], [5.64, 4.47, 0.72], [8.63, 4.88, 4.56], [4.84, 9.89, 1.32], [10.16, 0.05, 6.55], [1.37, 3.33, 2.67], [2.09, 8.14, 1.37], [2.45, 4.45, 7.84]]}}, "density": {"method": "The volume that VASP's r²SCAN+rVV10 gave after the learned potential's quench.", "known_error": "It was 4% from the measured density (root mean square) in 45 oxide glasses and dense films.", "g_per_cm3": 5.96}, "thermal_conductivity": {"method": "Calculated by the harmonic theory of Allen and Feldman, in r²SCAN+rVV10 without spin, by our plane-wave PAW DFT code. That relaxed the cell's atoms again at its volume, to 0.003 eV/Å, and found its force constants by perturbation theory, at 500 eV and Γ. They were interpolated to 4×4×4 wavevectors, with the long-ranged forces of the Born charges. A mode's diffusivity sums its couplings to the others by the heat flux, and we gave that sum's delta function a Gaussian's standard deviation of 1.1 meV, which is four spacings of the lower half of the modes. The modes have Bose–Einstein statistics, and the structure is frozen at every temperature. Anharmonicity, the long free paths of sound waves, any electrons' heat and a film's interfaces are left out.", "known_error": "It usually reads low, and it failed its check on films. For about 55 bulk oxide glasses at room temperature, it gave a median 0.8 of the measured value, and 0.65 to 1.1 for eight in ten. About a quarter of those were measured as diffusivities, which we multiplied by our own heat capacities. For 19 oxide and nitride films the median was 0.8 too, but that range was 0.5 to 1.6, and it predicted the changes between one laboratory's films no better than assuming none. In–Zn and In–Ga–Zn oxides read 0.45 to 0.75, and no oxide of Hf or Zr could be checked. Other temperatures are nearly unchecked, and the cold values can be much lower still, as Si₃N₄'s was at 100 K.", "at_300_k_w_per_m_k": 0.79, "along_x_y_and_z_at_300_k_w_per_m_k": [0.801, 0.792, 0.779], "by_temperature_w_per_m_k": {"100 K": 0.42, "150 K": 0.564, "200 K": 0.666, "250 K": 0.739, "300 K": 0.79, "400 K": 0.854, "500 K": 0.889, "600 K": 0.91}}, "dielectric_response": {"method": "Perturbation theory in r²SCAN+rVV10 by our DFT code, on a shifted 2×2×2 mesh, with the ions' part from the harmonic modes at Γ. One soft mode can dominate that part in a cell.", "known_error": "These weren't themselves checked against measurements. In 356 oxide cells both constants were a median 2% above those of a method in VASP, whose static constant erred by about 25% against measured oxides. That one was 1.6 to 1.8 times too high for five of nine films with much La or Zr, and only 0.4 to 0.6 of the four highest measured constants, those of Nb₂O₅, SrTa₂O₆, LaLuO₃ and a bismuth borate.", "electronic_dielectric_constant": 4.02, "static_dielectric_constant": 14.0, "mean_born_charges_e": {"Al": 2.89, "In": 3.29, "O": -2.05, "Sn": 4.0}}, "run_times": ["r²SCAN+rVV10 relaxation, perturbation theory with a field and Allen–Feldman sums in our DFT code (102 atoms): 629 s on 16 vCPUs (AMD EPYC)."]}